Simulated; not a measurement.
{"formula": "Cd2OSe", "space_group": "I-42d", "property": "surface energy and band edges", "of": {"face": "(1 1 0)", "termination": "Cd, with OSe at 0.27 Å beneath it as cut"}, "method": {"name": "r²SCAN on a slab, with HSE06 for the band edges that are marked so", "program": "dft", "known_error": "In our tests on ten faces, ionisation energies were on average 0.4 eV off in HSE06 and 0.8 in r²SCAN, and up to 1.1 and 1.7 too low (MgO), and seven faces' affinities 0.3 and 0.4 eV off on average, and up to 0.9 and 1.2; the surface energy is untested."}, "notes": ["The cut breaks 4.6 Cd–O (2.21 Å) and 4.6 Cd–Se (2.65 Å) bonds per nm², for the two new faces together.", "The slab is bare and stoichiometric. A learned potential (PET-OMat) chose its cut and starting positions, from which r²SCAN relaxed it, with its middle held. A reconstruction may have been missed.", "The remaining notes are on the crystal's structure and ground state.", "The gap of an oxide of Zn, Cd, In or tetravalent Sn in r²SCAN is often half the real one."], "values": {"surface_energy_J_per_m2": 0.55, "ionisation_energy_eV": 5.77, "electron_affinity_eV": 5.48, "ionisation_energy_hse06_eV": 6.12, "electron_affinity_hse06_eV": 5.28, "gap_at_face_eV": 0.29, "tensile_surface_stress_averaged_over_directions_N_per_m": -0.1, "outer_atoms_move_out_from_slab_middle_A": {"Cd": -0.48}}, "structure": {"cell": {"a": 5.609, "c": 10.962}, "sites": [["Cd", "8d", 0.1815, 0.25, 0.125], ["O", "4a", 0, 0, 0], ["Se", "4b", 0, 0, 0.5]], "relaxed_in": "r²SCAN", "starting_structure": "a calculated one from the Alexandria database", "slab": {"atoms": 40, "thickness_A": 19.8, "surface_cell": {"a": 6.77, "b": 6.77, "gamma": 108.2}}}, "ground_state": {"method": "r²SCAN", "program": "dft", "energy_above_hull_meV_per_atom": 84, "magnetic_order": "none"}, "run_times": {"this_property": ["The learned potential PET-OMat, first guess at the structure, which DFT may not use (8 atoms): 8 s on 4 vCPUs (Intel Xeon).", "The learned potential PET-OMat, screening and relaxations of candidate slabs, 3 runs (at most 128 atoms): from 37 s (1 face) to 9.0 min (13 faces) on 16 vCPUs, summing to 11 min.", "r²SCAN relaxation in a fixed cell, 2 runs (cell with vacuum): 86 s (24 atoms, 16 k-points, 4 steps) and 4.6 min (48 atoms, 8 k-points, 5 steps) on 4 vCPUs (Intel Xeon).", "r²SCAN relaxation in a fixed cell, 4 runs (cell with vacuum): from 48 s (48 atoms, 8 k-points, 6 steps) to 1.9 min (80 atoms, 8 k-points, 5 steps) on 16 vCPUs (AMD EPYC), summing to 5.1 min.", "r²SCAN single point, 6 runs: from 16 s (8 atoms, 225 k-points) to 60 s (48 atoms, 10 k-points, cell with vacuum) on 4 vCPUs, summing to 3.7 min.", "r²SCAN single point, 6 runs (cell with vacuum): from 22 s (48 atoms, 6 k-points) to 74 s (80 atoms, 15 k-points) on 16 vCPUs (AMD EPYC), summing to 4.4 min.", "r²SCAN single point with band energies, 3 runs (cell with vacuum): from 66 s (40 atoms, 25 k-points, bands at 20 k-points) to 3.5 min (80 atoms, 15 k-points, bands at 18 k-points) on 16 vCPUs (AMD EPYC), summing to 7.5 min.", "r²SCAN single point with band energies (8 atoms, 5×5×5 k-mesh, bands at 1 k-point): 13 s on 4 vCPUs (AMD EPYC).", "HSE06 single point (8 atoms, 5×5×5 k-mesh): 14 s on 16 vCPUs (AMD EPYC).", "HSE06 single point with band energies (8 atoms, 5×5×5 k-mesh, bands at 3 k-points): 45 s on 16 vCPUs (AMD EPYC).", "HSE06 single point, 3 runs (cell with vacuum): from 1.8 min (24 atoms, 9 k-points) to 4.7 min (48 atoms, 6 k-points) on 16 vCPUs (AMD EPYC), summing to 11 min.", "Together these used 11 vCPU-hours.", "These runs were for 3 cuts of its faces together."]}}